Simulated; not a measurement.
{"formula": "C11H11FN2O", "space_group": "P2_1", "property": "spin–orbit splittings at the band edges", "method": {"name": "r²SCAN with spin–orbit coupling", "program": "dft", "known_error": "In our tests on 11 semiconductors with no atom heavier than tellurium, r²SCAN's split-off energies were typically 5% under the measured ones (in Carrier and Wei, arXiv:cond-mat/0403409), while its gaps are usually too narrow, and its spin splittings have had only one test against measurement (Sakano et al., arXiv:1205.3005)."}, "notes": ["The bands, and so the gap, were made self-consistent with spin–orbit coupling, with no atom moved.", "Coordinates of k are in the reciprocal axes of the conventional cell.", "The remaining notes are on the crystal's structure and ground state.", "In a crystal of molecules, the gap in r²SCAN+rVV10 was typically 35 to 45% narrower than by G₀W₀ in our tests."], "structure": {"cell": {"a": 6.952, "b": 5.307, "c": 12.545, "beta": 95.45}, "sites": [["C", "2a", 0.0143, 0, 0.3737], ["C", "2a", 0.0238, 0.671, 0.7098], ["C", "2a", 0.0864, 0.39, 0.2886], ["C", "2a", 0.1606, 0.0436, 0.4549], ["C", "2a", 0.1876, 0.6192, 0.7948], ["C", "2a", 0.2166, 0.0215, 0.0684], ["C", "2a", 0.2343, 0.4365, 0.3688], ["C", "2a", 0.2675, 0.2621, 0.4503], ["C", "2a", 0.347, 0.9871, 0.1559], ["C", "2a", 0.3724, 0.7412, 0.7601], ["C", "2a", 0.4005, 0.3487, 0.0794], ["H", "2a", 0.056, 0.5267, 0.2248], ["H", "2a", 0.0695, 0.3284, 0.6262], ["H", "2a", 0.0985, 0.901, 0.0382], ["H", "2a", 0.155, 0.7066, 0.8704], ["H", "2a", 0.1906, 0.9115, 0.5203], ["H", "2a", 0.2208, 0.3203, 0.8869], ["H", "2a", 0.3218, 0.6052, 0.37], ["H", "2a", 0.3668, 0.8389, 0.2145], ["H", "2a", 0.352, 0.9445, 0.7505], ["H", "2a", 0.4043, 0.6597, 0.6838], ["H", "2a", 0.4677, 0.5276, 0.0654], ["O", "2a", 0.2169, 0.3578, 0.8089], ["N", "2a", 0.2512, 0.2488, 0.021], ["N", "2a", 0.4628, 0.1967, 0.1621], ["F", "2a", 0.4086, 0.3102, 0.53]], "relaxed_in": "r²SCAN+rVV10", "starting_structure": "a measured one from the Crystallography Open Database"}, "values": {"r²SCAN_gap_without_the_coupling_eV": 4.15, "r²SCAN_gap_with_the_coupling_eV": 4.15, "valence_top_at": "near k = (0, 0.33, 0)", "conduction_bottom_at": "Γ", "valence_spin_splitting_meV": 0, "conduction_spin_splitting_meV": 0, "conduction_spin_splitting_coefficient_α_eV_Å": "under 0.05"}, "ground_state": {"method": "r²SCAN+rVV10", "program": "dft", "energy_above_hull_meV_per_atom": 243, "magnetic_order": "none"}, "notes_on_the_results": {"notes": ["Without the coupling, neither edge is a threefold level that lies clear of the other bands, so no split-off energy is given.", "Spins at the valence edge: the band's two branches lie within 1 meV of each other. The edge lies 0.197 Å⁻¹ from the zone-boundary point k = (0, 0.5, 0), where time reversal makes them meet, and 62 meV higher than the band there. That is more than the splitting, so the edge has been moved by something else, and no linear coefficient describes it.", "Spins at the conduction edge: the band's two branches lie within 1 meV of each other. Near Γ they have no splitting that is linear in k, or one with a coefficient under 0.05 eV Å.", "The remaining notes are on the crystal's structure and ground state.", "Its volume ends 8% smaller than in the measured structure from which it began. The calculation leaves out thermal and zero-point expansion."]}, "run_times": {"this_property": ["r²SCAN single point, 2 runs (52 atoms): 10 s (24 k-points) and 20 s (105 k-points) on 16 vCPUs (AMD EPYC).", "r²SCAN single point with band energies, 2 runs (52 atoms, 24 k-points): 14 s (bands at 14 k-points) and 22 s (bands at 56 k-points) on 16 vCPUs (AMD EPYC).", "r²SCAN+SOC single point with band energies (52 atoms, 24 k-points, with a search for the band edges over many further k-points): 1.8 min on 16 vCPUs (AMD EPYC).", "Together these used 46 vCPU-minutes."]}}